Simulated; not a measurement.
{"formula": "La5ON4", "space_group": "Immm", "property": "plasma frequency and Fermi velocity", "method": {"name": "r²SCAN", "program": "The DFT code and BoltzTraP2 26.3.1", "known_error": "In our tests on 28 metals, its plasma frequencies missed the measured ones by 13% in the median and were mostly too high, most of all in the magnets Fe and FeSn, at 1.7 and 2.6 times the measured."}, "notes": ["BoltzTraP2 interpolated the bands from 197 irreducible k-points. The sums over the Fermi surface are at 300 K, without spin–orbit coupling. The plasma frequency is Drude's, unscreened. All electrons are taken to have one mean free path λ, which isn't calculated. Correlations that make electrons heavier are left out."], "values": {"plasma_frequency_eV": 3.35, "rms_fermi_velocity_1e5_m_per_s": 6.71, "resistivity_times_mean_free_path_1e-16_ohm_m2": 30.0, "lowest_plasma_frequency_eV": 2.92, "highest_plasma_frequency_eV": 3.6, "resistivity_times_mean_free_path_along_best_axis_1e-16_ohm_m2": 25.5, "resistivity_times_mean_free_path_along_worst_axis_1e-16_ohm_m2": 39.2}, "structure": {"cell": {"a": 3.726, "b": 5.265, "c": 18.659}, "sites": [["La", "2a", 0, 0, 0], ["La", "4i", 0, 0, 0.1998], ["La", "4i", 0, 0, 0.3973], ["O", "2d", 0.5, 0, 0.5], ["N", "4j", 0.5, 0, 0.0979], ["N", "4j", 0.5, 0, 0.3045]], "relaxed_in": "r²SCAN", "starting_structure": "a calculated one from the Alexandria database"}, "ground_state": {"method": "r²SCAN", "program": "dft", "energy_above_hull_meV_per_atom": 2, "magnetic_order": "none"}, "notes_on_the_results": {"notes": ["The plasma frequency is 3.60 eV along b, 3.48 along a and 2.92 along c, with a root mean square of 3.35. On their own k-mesh, these sums have 0.17 states per eV and atom at the Fermi level.", "The resistivity times λ is 25.5 × 10⁻¹⁶ Ω m² along b, 28.4 along a and 39.2 along c, with a harmonic mean of 30.0."]}, "run_times": {"this_property": ["r²SCAN single point with band energies, 3 runs (10 atoms, 288 k-points): from 9 s (bands at 76 k-points) to 19 s (bands at 320 k-points) on 16 vCPUs, summing to 41 s.", "BoltzTraP2, band interpolation and Boltzmann transport, 2 runs (10 atoms, 4 bands): 6 s (76 irreducible k-points) and 6 s (197 irreducible k-points) on 4 vCPUs (Intel Xeon).", "Together these used 12 vCPU-minutes."]}}